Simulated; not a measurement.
{"material": "amorphous Si₁₇Se₈₃", "family": "selector and phase-change alloys", "design": {"base": "Se", "second": "Si", "second_percent": 17, "third": null, "third_percent": 0, "fourth": null, "fourth_percent": 0}, "nominal_atomic_percent": {"Se": 83.0, "Si": 17.0}, "method": "One cell of this glass, which learned potentials quenched from the melt and DFT then relaxed. One cell's values scatter about the glass's. The melts were cooled under a load, which was chosen to bring six trial glasses near their measured densities. So fast a quench leaves more disorder than a real glass has, and the composition may really crystallise or unmix. VASP then calculated the cells in r²SCAN+rVV10 at one k-point, without spin. A cell counts as relaxed if no force is over 0.15 eV/Å. A learned potential proposes how the ions follow a strain or a field, and directions in which it slides are pinned. That can leave one cell's modulus a fifth too high. The moduli are Voigt's averages, an upper bound. Neighbours are counted within 0.4 Å of the sum of their covalent radii but not across four-membered rings, and their means are over the atoms. The mean bond length averages each kind of bond's median. The formation energy is from the elements' crystals and molecules, whose runs had their own cutoff and k-meshes, with no correction. The electrons' responses are plain r²SCAN's. The spectrum is of independent electrons on a finer mesh, with the empty bands raised by HSE06's shift. Tauc's line is fitted where α is 100,000 to 400,000 per cm. The index is at 1550 nm, from that spectrum alone. The index leaves out the defects' absorption, below the Tauc gap or under 0.25 eV in r²SCAN. A nearly gapless cell's index can be a fifth from the others'.", "check_against_measurements": {"summary": "Against measurements on chalcogenide films and glasses, this method's mean error, and its root-mean-square error in a change, were: density 3% low and 4% (32 cases, and 1 with no value); Young's modulus 14% low and 20% (32 cases); index 7% high and 11% (18 cases); dielectric constant κ 4% high and 24% (8 cases, and 2 with no value); Tauc gap 22% low and 29% (27 cases). Over amorphous materials of all sorts, they were 1% high and 2% for 50 bond lengths, and 1% high and 13% for 53 coordination numbers. Between like materials the Tauc gap did no better than predicting no change. There were too few cases to judge dielectric constant κ. No formation energy or thermal conductivity was compared.", "properties": {"density": {"bar": "met", "least_change_taken_as_resolved": "10%"}, "Young's modulus": {"bar": "missed, with an error in a change of 20%, against a bar of 13% and 44% for predicting no change", "least_change_taken_as_resolved": "22%"}, "refractive index": {"bar": "missed, with an error in a change of 11%, against a bar of 3.5% and 22% for predicting no change", "least_change_taken_as_resolved": "13%"}, "mean bond length": {"bar": "missed, with an error in a change of 2.7% among films, against a bar of 2% and 22% for predicting no change", "least_change_taken_as_resolved": "4%"}, "mean coordination number": {"bar": "missed, with an error in a change of 13% (15% among films), against a bar of 10% and 69% for predicting no change", "least_change_taken_as_resolved": "17%"}}, "failed": {"Tauc gap, between like materials": "an error in a change of 29%, against a bar of 9% and 24% for predicting no change"}}, "atoms_in_the_cell": {"Se": 83, "Si": 17}, "density_g_per_cm3": 3.634, "youngs_modulus_gpa": 9.844, "mean_coordination": 2.34, "mean_bond_length_angstrom": 2.318, "formation_energy_ev_per_atom": -0.16, "static_dielectric_constant": 6.35, "refractive_index": 2.271, "tauc_gap_ev": 1.727, "bulk_modulus_gpa": 7.687, "shear_modulus_gpa": 3.826, "electronic_dielectric_constant": 5.192, "hse06_gap_between_levels_at_gamma_ev": 2.056, "failures": [], "structure_from_the_learned_potential": {"cubic_cell_side_angstrom": 14.708, "positions_angstrom": {"Se": [[0.215, 11.838, 3.872], [13.413, 13.826, 10.389], [13.91, 6.611, 10.589], [12.381, 9.7, 8.339], [7.073, 8.511, 13.855], [7.738, 14.033, 4.5], [2.996, 2.082, 11.838], [3.134, 11.98, 6.61], [0.081, 6.075, 1.715], [8.365, 7.135, 10.295], [10.667, 2.081, 5.543], [0.302, 14.11, 3.254], [11.982, 5.625, 4.398], [2.758, 14.244, 14.308], [2.819, 4.274, 8.685], [13.068, 12.648, 12.36], [10.35, 13.772, 7.843], [4.5, 10.019, 9.208], [6.393, 12.672, 10.753], [2.827, 9.022, 4.134], [13.751, 0.419, 6.946], [11.556, 8.231, 1.719], [1.565, 8.476, 7.624], [6.489, 1.021, 12.891], [6.31, 10.497, 12.79], [3.521, 7.709, 0.124], [14.543, 11.801, 6.181], [13.539, 0.742, 14.355], [5.936, 12.013, 14.529], [3.575, 12.075, 14.639], [4.668, 6.821, 11.28], [0.613, 11.983, 12.752], [10.415, 6.923, 13.284], [12.215, 11.334, 6.631], [9.961, 14.603, 1.55], [13.865, 5.783, 8.362], [13.988, 8.828, 13.982], [6.736, 11.957, 5.004], [6.986, 11.914, 7.327], [11.521, 4.156, 2.629], [9.984, 1.395, 13.173], [6.276, 7.6, 2.844], [12.187, 5.486, 13.916], [6.988, 2.547, 4.399], [12.611, 11.863, 0.892], [9.725, 12.28, 13.417], [2.928, 2.664, 5.178], [7.752, 14.455, 11.385], [8.635, 0.693, 8.207], [3.984, 4.929, 2.813], [2.588, 14.556, 2.899], [4.598, 13.766, 9.585], [0.367, 12.375, 9.286], [1.111, 5.967, 11.714], [8.187, 3.893, 11.378], [8.529, 4.353, 7.497], [14.078, 2.753, 6.663], [10.555, 6.668, 10.904], [8.993, 9.096, 7.317], [10.334, 9.925, 13.325], [3.617, 0.386, 4.901], [2.571, 7.854, 11.332], [11.055, 8.005, 7.42], [9.122, 3.56, 13.467], [5.642, 1.931, 7.653], [2.0, 14.539, 12.081], [6.072, 5.293, 14.482], [13.979, 8.643, 4.487], [0.488, 10.644, 10.81], [4.652, 8.815, 5.623], [14.504, 2.81, 10.539], [12.244, 1.694, 12.646], [5.997, 2.888, 11.59], [9.322, 11.267, 2.475], [14.357, 2.517, 0.956], [1.029, 5.709, 5.185], [8.495, 9.363, 9.595], [5.501, 5.525, 6.181], [11.729, 13.434, 4.4], [11.308, 2.886, 9.363], [7.775, 4.53, 3.384], [13.079, 2.431, 2.913], [2.237, 0.815, 8.354]], "Si": [[1.945, 2.519, 9.87], [3.385, 9.784, 7.26], [9.623, 13.33, 3.43], [13.392, 3.542, 8.669], [14.042, 6.453, 3.839], [9.851, 2.512, 7.62], [5.288, 7.17, 13.471], [12.096, 9.79, 0.103], [10.387, 12.493, 0.846], [1.243, 7.979, 5.418], [6.668, 3.552, 6.407], [13.137, 7.101, 0.514], [4.917, 6.426, 1.397], [4.817, 12.053, 8.14], [5.861, 5.621, 3.915], [3.44, 2.504, 7.378], [11.563, 0.111, 6.203]]}}, "structure_relaxed_by_dft": {"cubic_cell_side_angstrom": 14.757, "positions_angstrom": {"Se": [[0.146, 11.758, 3.902], [13.281, 13.763, 10.377], [13.879, 6.447, 10.671], [12.439, 9.707, 8.44], [6.958, 8.643, 13.809], [7.731, 14.131, 4.547], [3.088, 2.056, 11.757], [3.15, 12.07, 6.608], [0.099, 6.128, 1.712], [8.389, 7.102, 10.359], [10.747, 2.124, 5.613], [0.365, 14.018, 3.29], [12.11, 5.549, 4.401], [2.668, 14.427, 14.368], [2.843, 4.267, 8.647], [13.013, 12.552, 12.307], [10.368, 13.916, 7.959], [4.479, 10.179, 9.261], [6.379, 12.788, 10.773], [2.847, 9.064, 4.213], [13.81, 0.38, 6.936], [11.637, 8.293, 1.787], [1.613, 8.525, 7.692], [6.534, 1.043, 12.864], [6.193, 10.642, 12.782], [3.434, 7.654, 0.137], [14.594, 11.756, 6.235], [13.539, 0.674, 14.39], [5.867, 12.154, 14.554], [3.521, 12.285, 0.017], [4.528, 7.088, 11.28], [0.548, 12.139, 12.833], [10.443, 6.929, 13.334], [12.268, 11.371, 6.781], [10.014, 14.668, 1.607], [13.941, 5.733, 8.409], [13.96, 8.842, 13.976], [6.72, 12.061, 5.055], [6.999, 11.979, 7.381], [11.684, 4.035, 2.663], [10.017, 1.408, 13.265], [6.216, 7.63, 2.805], [12.144, 5.474, 14.076], [7.164, 2.61, 4.363], [12.622, 11.913, 0.905], [9.615, 12.266, 13.587], [2.998, 2.659, 5.083], [7.847, 14.458, 11.465], [8.629, 0.767, 8.204], [4.12, 4.802, 2.718], [2.672, 14.36, 2.995], [4.64, 13.966, 9.571], [0.42, 12.59, 9.338], [1.073, 5.862, 11.76], [8.323, 3.831, 11.29], [8.58, 4.416, 7.523], [14.148, 2.705, 6.66], [10.623, 6.778, 10.931], [8.999, 9.076, 7.385], [10.283, 9.948, 13.483], [3.754, 0.387, 4.895], [2.35, 7.875, 11.491], [11.063, 8.013, 7.529], [9.204, 3.606, 13.42], [5.694, 1.968, 7.574], [1.952, 14.624, 12.122], [6.114, 5.396, 14.392], [14.034, 8.62, 4.596], [0.732, 10.874, 10.819], [4.695, 8.881, 5.675], [14.601, 2.661, 10.502], [12.283, 1.661, 12.681], [6.104, 2.879, 11.507], [9.339, 11.338, 2.587], [14.467, 2.366, 0.971], [1.098, 5.714, 5.201], [8.354, 9.323, 9.662], [5.557, 5.548, 6.113], [11.737, 13.475, 4.488], [11.365, 2.921, 9.421], [7.908, 4.611, 3.349], [13.227, 2.283, 2.957], [2.312, 0.806, 8.25]], "Si": [[2.0, 2.477, 9.811], [3.413, 9.877, 7.292], [9.633, 13.414, 3.502], [13.469, 3.483, 8.682], [14.143, 6.456, 3.853], [9.897, 2.565, 7.685], [5.187, 7.268, 13.477], [12.109, 9.836, 0.132], [10.39, 12.534, 0.923], [1.282, 7.99, 5.5], [6.76, 3.601, 6.37], [13.159, 7.137, 0.534], [4.932, 6.394, 1.328], [4.825, 12.2, 8.164], [5.937, 5.623, 3.849], [3.485, 2.534, 7.299], [11.586, 0.132, 6.271]]}}, "run_times": ["melt and quench on a learned NEP in LAMMPS, and an anneal on PET-MAD-S 1.6, 6 runs (100 atoms): 799 to 1,347 s each on 4 vCPUs (AMD EPYC).", "r²SCAN+rVV10 relaxation in VASP, 6 runs (100 atoms): 389 to 868 s each on 16 vCPUs (AMD EPYC, Intel Xeon).", "r²SCAN response to a field in VASP, 4 runs (100 atoms): 1,480 to 4,126 s each on 16 vCPUs (AMD EPYC, Intel Xeon).", "r²SCAN+rVV10 force constants in VASP, 4 runs (100 atoms): 503 to 1,401 s each on 16 vCPUs (AMD EPYC).", "r²SCAN+rVV10 elastic constants in VASP, 6 runs (100 atoms): 699 to 1,281 s each on 16 vCPUs (AMD EPYC, Intel Xeon).", "HSE06 levels in VASP, 4 runs (100 atoms): 214 to 340 s each on 16 vCPUs (AMD EPYC).", "r²SCAN optical spectrum in VASP, 4 runs (100 atoms): 372 to 684 s each on 16 vCPUs (AMD EPYC, Intel Xeon)."]}